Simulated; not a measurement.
{"material": "amorphous SiO₂/largely crystalline HfO₂ with an oxide layer of 50% La and 50% Tm", "family": "dipole layers between amorphous silica and largely crystalline hafnia", "design": {"dopant": "La", "codopant": "Tm", "share": 50}, "added_cations_1e14_per_cm2": {"La": 3.63, "Tm": 3.63}, "method": "Learned potentials made this structure. NEP89 quenched the two films, and PET-MAD relaxed them, and then, with every mass set to 25 u, melted the middle of the stack at 5000 K, held it at 3200 K for 4.5 ps, cooled it to 1400 K in 9 ps and then to 100 K, and relaxed it. r²SCAN in our DFT code at 500 eV (PAW, Γ point, dipole correction) then relaxed it for up to 12 steps, towards 0.12 eV/Å. Atoms tagged 0 stayed where the potentials put them, and those tagged 2 moved as one body. The undoped stacks' and crystalline oxides' values were calculated beforehand in our DFT code, with the same PAW files. A threshold shift is the vacuum step of a blank, which is the same stack with a layer of HfO₂, less this stack's. The learned potential is poor for open 4f shells, so it melted Lu in place of Tm, and only the DFT relaxation tells the two apart. There Tm is trivalent, with its 4f electrons held in the core, so their levels are left out of the gap.", "check_against_measurements": "This method missed its check: for six elements, differences between mean shifts were 0.32 V off, where 0.25 was allowed and predicting no change gives 0.44. That supports a large change's direction, and not its size. The other quantities are unchecked. No measured shift was compared for Tm.", "limits": "There is no silicon channel, gate metal or fixed charge, and the layer was put at the interface by hand. The potentials have no explicit long-range electrostatics. PET-MAD's energies favour large dipoles more than r²SCAN's do, so it probably exaggerates differences between layers. The slab's free faces can set its gap. The melt's height is fixed by an assumed volume for each oxide, which the added thickness mostly repeats.", "note": "This is one small glass. Its step scatters from glass to glass by 0.6 to 1.2 V, depending on the layer, so only the mean of many is a prediction. A state's shares are as our DFT code divides it among the atoms, and another division would give other shares.", "caution": "Some of these results are doubtful; see the notes after them.", "zero_of_the_shifts": "The blank only adds HfO₂ to HfO₂, which should shift nothing, yet its vacuum step lies 0.26 ± 0.05 V from that of the stack with no layer, for an unknown cause. So the zero of these shifts is unsure by about that much, and those from the blank were mostly more negative than the measured ones.", "threshold_shift_of_all_cells_V": {"mean": -0.441, "standard_error": 0.075, "cells": 128, "mean_from_the_stack_with_no_layer": -0.177}, "r2SCAN": {"vacuum_step_hafnia_less_silica_eV": -0.976, "slab_gap_eV": 4.202, "highest_filled_state_shares": {"O": 0.96, "Si": 0.0, "Hf": 0.03, "Tm": 0.0, "La": 0.01}, "lowest_empty_state_shares": {"O": 0.45, "Si": 0.01, "Hf": 0.49, "Tm": 0.01, "La": 0.05}, "threshold_shift_V": -0.524, "largest_force_left_eV_per_angstrom": 0.281, "dopants": {"La": {"effective_coordination_number": 5.66, "oxygen_bond_angstrom": 2.467, "share_of_its_oxygens_on_Si": 0.29, "share_of_its_oxygens_on_Hf": 0.79}, "Tm": {"effective_coordination_number": 5.54, "oxygen_bond_angstrom": 2.234, "share_of_its_oxygens_on_Si": 0.45, "share_of_its_oxygens_on_Hf": 0.73}}, "Si_O_Si_bridges": 39, "oxygens_on_one_Si": 18, "O_O_bonds": 0}, "structure_from_the_learned_potentials": {"cell_angstrom": [10.5, 10.5, 29.0], "elements": "O Si O O O O Si O O O Si O O O Si O O Si O Si O Si O O O Si O Si Si O Si Si O O O O Si O O O O O Si O O O O O Si Si Si Si O O O O O O O O Si O O Si Si Si O O Si O Si O O Hf O Hf Hf Hf Hf O Hf O Hf Hf O O Hf O Hf O Hf O Hf O O Hf O O O Hf O Hf O O O O O O O O O O Hf O O O O O O O O O O O Hf Hf Hf O Hf O O Hf O O O O Hf O Hf O Hf O O O O Tm La La Tm O O O La O O La O O O O Tm O O Tm", "tags": "01010000100110100100010101110100001000111101111011010101101111101001001111221122122112121211222211111221222112212122211112221221111212111222212111111111111111111111", "positions_angstrom": [[2.121, 7.28, 5.075], [6.638, 9.185, 9.623], [10.264, 1.556, 7.81], [7.162, 7.615, 12.909], [2.691, 8.242, 7.565], [8.355, 8.876, 6.63], [4.831, 10.38, 5.959], [0.05, 10.174, 5.85], [9.19, 4.5, 11.623], [6.27, 8.581, 8.198], [0.687, 0.964, 6.587], [9.223, 3.014, 16.708], [1.35, 2.707, 9.868], [10.127, 7.461, 5.446], [8.176, 8.43, 11.895], [0.096, 8.623, 7.862], [5.405, 4.219, 6.225], [5.698, 5.023, 9.973], [1.073, 3.748, 7.415], [0.381, 2.865, 8.57], [3.674, 9.359, 5.381], [9.631, 3.625, 12.99], [3.021, 3.514, 5.552], [7.574, 0.027, 9.652], [0.8, 4.905, 5.091], [5.612, 6.968, 12.573], [9.4, 8.528, 17.67], [4.627, 2.651, 11.753], [0.868, 6.426, 5.659], [4.866, 3.714, 10.528], [1.425, 3.586, 5.84], [3.498, 0.993, 8.182], [4.831, 1.484, 5.485], [4.603, 10.494, 7.552], [7.229, 4.489, 9.91], [6.742, 6.724, 6.468], [9.913, 8.779, 6.4], [4.023, 2.496, 7.784], [3.394, 0.802, 9.724], [2.994, 2.57, 11.976], [8.245, 2.144, 10.931], [8.396, 2.926, 13.756], [6.857, 8.356, 6.712], [1.414, 0.835, 16.248], [0.356, 2.685, 12.377], [9.569, 3.652, 9.147], [1.812, 4.752, 11.684], [1.055, 6.288, 7.278], [2.181, 0.749, 14.807], [8.752, 7.974, 16.281], [1.317, 7.613, 8.168], [8.5, 0.528, 10.917], [0.813, 2.128, 5.437], [9.738, 8.102, 12.081], [2.126, 0.716, 7.329], [2.813, 9.918, 11.638], [5.055, 1.087, 11.617], [6.137, 9.443, 5.716], [7.578, 8.101, 10.424], [1.284, 7.325, 9.767], [4.123, 10.451, 10.891], [1.102, 0.214, 13.716], [5.533, 6.224, 11.105], [5.452, 5.758, 6.839], [8.523, 3.66, 10.366], [3.242, 7.932, 6.047], [4.287, 6.706, 6.232], [5.204, 9.379, 10.357], [4.372, 2.923, 6.241], [5.309, 5.519, 8.445], [1.589, 3.182, 11.409], [8.312, 9.272, 15.366], [7.397, 7.141, 16.389], [7.694, 3.908, 18.27], [2.573, 3.429, 21.904], [4.324, 4.844, 22.389], [2.405, 3.777, 19.873], [9.773, 1.177, 19.967], [4.323, 10.091, 22.403], [6.078, 5.956, 22.109], [1.406, 6.673, 16.647], [9.572, 3.426, 21.908], [0.823, 4.841, 22.389], [5.802, 6.041, 15.883], [6.014, 10.308, 17.99], [2.573, 0.704, 22.107], [5.762, 6.067, 19.689], [4.322, 8.717, 23.875], [0.944, 9.612, 12.144], [7.819, 3.468, 23.862], [6.507, 2.999, 14.812], [6.32, 0.951, 15.044], [9.574, 2.175, 23.491], [2.572, 8.677, 21.919], [4.32, 3.472, 23.86], [0.824, 10.089, 22.403], [0.84, 9.959, 20.205], [4.199, 4.818, 20.247], [4.517, 7.688, 19.478], [9.435, 4.816, 15.826], [4.742, 8.315, 12.894], [7.825, 4.841, 22.393], [0.823, 6.275, 23.92], [7.931, 10.232, 20.257], [4.324, 1.032, 23.92], [6.07, 3.431, 21.906], [6.071, 8.679, 21.92], [0.997, 5.068, 20.205], [7.568, 4.996, 20.107], [0.824, 1.031, 23.921], [0.826, 3.47, 23.86], [9.955, 6.897, 15.774], [2.574, 7.422, 23.499], [0.799, 2.422, 19.635], [7.829, 6.275, 23.923], [9.573, 0.698, 22.112], [6.075, 0.704, 22.109], [1.542, 7.577, 18.442], [7.418, 4.796, 15.402], [10.063, 0.726, 18.043], [2.888, 10.057, 18.185], [9.575, 5.954, 22.105], [9.572, 8.675, 21.918], [4.323, 6.276, 23.919], [6.178, 9.325, 19.714], [7.822, 10.089, 22.405], [6.074, 2.179, 23.49], [5.968, 5.311, 17.881], [2.827, 8.86, 19.744], [8.31, 2.313, 19.255], [4.355, 10.091, 20.35], [2.574, 2.18, 23.489], [0.96, 4.669, 16.517], [2.572, 5.956, 22.104], [5.295, 3.18, 13.116], [1.637, 8.485, 15.799], [3.248, 8.198, 14.511], [7.824, 1.03, 23.925], [9.575, 7.422, 23.499], [0.824, 8.717, 23.875], [6.075, 7.424, 23.5], [2.891, 2.926, 18.106], [7.819, 8.716, 23.876], [4.933, 4.102, 15.569], [9.067, 5.342, 17.864], [0.792, 2.564, 17.404], [4.273, 1.242, 17.147], [9.409, 6.867, 19.63], [0.892, 9.65, 17.536], [5.263, 5.93, 13.749], [7.866, 10.054, 12.189], [1.768, 7.81, 12.92], [7.948, 0.704, 17.049], [7.168, 7.577, 19.541], [6.57, 2.624, 17.025], [3.185, 4.332, 14.155], [5.091, 8.047, 15.475], [10.066, 0.132, 10.99], [3.052, 6.348, 15.52], [2.842, 2.217, 14.803], [6.357, 9.429, 14.366], [10.315, 4.739, 13.949], [3.468, 10.216, 14.863], [0.707, 6.5, 11.578]]}, "structure_after_r2SCAN": {"cell_angstrom": [10.5, 10.5, 29.0], "elements": "O Si O O O O Si O O O Si O O O Si O O Si O Si O Si O O O Si O Si Si O Si Si O O O O Si O O O O O Si O O O O O Si Si Si Si O O O O O O O O Si O O Si Si Si O O Si O Si O O Hf O Hf Hf Hf Hf O Hf O Hf Hf O O Hf O Hf O Hf O Hf O O Hf O O O Hf O Hf O O O O O O O O O O Hf O O O O O O O O O O O Hf Hf Hf O Hf O O Hf O O O O Hf O Hf O Hf O O O O Tm La La Tm O O O La O O La O O O O Tm O O Tm", "tags": "01010000100110100100010101110100001000111101111011010101101111101001001111221122122112121211222211111221222112212122211112221221111212111222212111111111111111111111", "positions_angstrom": [[2.121, 7.28, 5.075], [6.656, 9.23, 9.595], [10.264, 1.556, 7.81], [7.186, 7.673, 12.835], [2.691, 8.242, 7.565], [8.355, 8.876, 6.63], [4.831, 10.38, 5.959], [0.05, 10.174, 5.85], [9.221, 4.588, 11.489], [6.27, 8.581, 8.198], [0.687, 0.964, 6.587], [9.194, 3.057, 16.567], [1.402, 2.671, 9.803], [10.127, 7.461, 5.446], [8.2, 8.493, 11.835], [0.096, 8.623, 7.862], [5.405, 4.219, 6.225], [5.689, 5.032, 9.961], [1.073, 3.748, 7.415], [0.381, 2.865, 8.57], [3.674, 9.359, 5.381], [9.813, 3.816, 12.834], [3.021, 3.514, 5.552], [7.556, 0.099, 9.577], [0.8, 4.905, 5.091], [5.639, 7.013, 12.521], [9.383, 8.462, 17.412], [4.644, 2.666, 11.724], [0.868, 6.426, 5.659], [4.858, 3.724, 10.495], [1.425, 3.586, 5.84], [3.498, 0.993, 8.182], [4.831, 1.484, 5.485], [4.603, 10.494, 7.552], [7.216, 4.49, 9.87], [6.742, 6.724, 6.468], [9.913, 8.779, 6.4], [4.023, 2.496, 7.784], [3.394, 0.781, 9.719], [3.017, 2.541, 11.958], [8.267, 2.188, 10.946], [8.692, 3.319, 13.876], [6.857, 8.356, 6.712], [1.055, 0.713, 16.089], [0.422, 2.762, 12.267], [9.567, 3.651, 9.105], [1.934, 4.768, 11.497], [1.055, 6.288, 7.278], [1.929, 0.764, 14.72], [8.743, 8.018, 15.979], [1.317, 7.613, 8.168], [8.517, 0.566, 10.832], [0.813, 2.128, 5.437], [9.752, 8.14, 12.012], [2.126, 0.716, 7.329], [2.869, 9.926, 11.66], [5.104, 1.12, 11.561], [6.137, 9.443, 5.716], [7.63, 8.156, 10.357], [1.271, 7.355, 9.77], [4.16, 10.462, 10.89], [0.976, 0.224, 13.521], [5.55, 6.252, 11.065], [5.452, 5.758, 6.839], [8.515, 3.679, 10.309], [3.242, 7.932, 6.047], [4.287, 6.706, 6.232], [5.235, 9.39, 10.352], [4.372, 2.923, 6.241], [5.309, 5.519, 8.445], [1.684, 3.199, 11.306], [8.44, 9.414, 15.149], [7.255, 7.375, 15.916], [7.68, 4.066, 17.905], [2.612, 3.361, 21.616], [4.362, 4.775, 22.102], [2.447, 3.795, 19.597], [9.577, 1.516, 19.836], [4.362, 10.022, 22.116], [6.117, 5.887, 21.822], [1.258, 6.7, 16.413], [9.611, 3.358, 21.62], [0.862, 4.773, 22.102], [5.662, 6.151, 15.772], [6.084, 10.227, 17.667], [2.612, 0.635, 21.82], [5.843, 6.101, 19.536], [4.361, 8.649, 23.587], [0.945, 9.603, 11.966], [7.858, 3.4, 23.575], [6.392, 3.093, 14.816], [6.28, 0.992, 14.882], [9.613, 2.107, 23.204], [2.611, 8.609, 21.632], [4.359, 3.403, 23.573], [0.863, 10.021, 22.116], [1.01, 9.72, 19.902], [4.247, 4.801, 19.985], [4.593, 7.645, 19.23], [9.422, 4.775, 15.464], [4.76, 8.336, 12.876], [7.864, 4.773, 22.105], [0.862, 6.207, 23.633], [7.914, 10.311, 19.999], [4.363, 0.964, 23.632], [6.109, 3.363, 21.618], [6.11, 8.61, 21.632], [1.019, 5.083, 19.946], [7.675, 5.038, 19.843], [0.863, 0.963, 23.634], [0.865, 3.402, 23.573], [9.827, 6.885, 15.42], [2.613, 7.354, 23.211], [0.759, 2.522, 19.403], [7.868, 6.207, 23.636], [9.612, 0.63, 21.824], [6.114, 0.636, 21.822], [1.508, 7.469, 18.234], [7.339, 4.815, 15.502], [9.974, 0.801, 18.038], [2.903, 9.94, 17.868], [9.614, 5.885, 21.818], [9.61, 8.607, 21.631], [4.362, 6.208, 23.631], [6.226, 9.318, 19.425], [7.861, 10.021, 22.118], [6.113, 2.111, 23.203], [5.993, 5.401, 17.703], [2.862, 8.781, 19.471], [8.137, 2.485, 19.042], [4.389, 10.057, 20.052], [2.613, 2.112, 23.201], [0.916, 4.646, 16.169], [2.611, 5.887, 21.817], [5.288, 3.226, 13.071], [1.507, 8.517, 15.673], [3.121, 8.312, 14.422], [7.863, 0.962, 23.637], [9.614, 7.353, 23.211], [0.863, 8.648, 23.587], [6.114, 7.356, 23.213], [2.879, 2.863, 17.876], [7.858, 8.647, 23.589], [4.813, 4.145, 15.484], [9.116, 5.45, 17.515], [0.786, 2.574, 17.159], [4.259, 1.092, 16.961], [9.513, 6.832, 19.4], [0.762, 9.656, 17.568], [5.36, 5.96, 13.702], [7.907, 10.111, 12.1], [1.756, 7.837, 12.834], [8.008, 0.785, 16.846], [7.239, 7.596, 19.278], [6.496, 2.633, 16.86], [3.001, 4.344, 14.118], [4.875, 8.134, 15.473], [10.079, 0.163, 10.825], [2.95, 6.399, 15.335], [2.428, 2.299, 14.823], [6.352, 9.367, 14.426], [10.566, 5.045, 13.596], [3.297, 10.349, 14.794], [0.68, 6.453, 11.619]]}, "notes_on_the_results": {"known_limit": "Where our DFT code holds a lanthanide's 4f shell in the core, it uses pslibrary's PAW files with an added f projector. That projector was set by agreement with VASP, so a repeat in VASP isn't wholly independent. "}, "run_times": ["melt and quench of 2 cells with the learned potential PET-MAD, 64 runs (164 atoms): 2,121 to 5,505 s each on 4 vCPUs (AMD EPYC, Intel Xeon).", "r²SCAN relaxation in our DFT code, 128 runs (164 atoms): 119 to 1,366 s each on 16 vCPUs (AMD EPYC, Intel Xeon).", "HSE06 single point in our DFT code, 4 runs (164 atoms): 464 to 1,400 s each on 16 vCPUs (AMD EPYC, Intel Xeon)."]}